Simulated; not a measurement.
{"formula": "C9H16B9CoP2", "space_group": "P-1", "property": "refractive index and optical absorption", "method": {"name": "r²SCAN+rVV10 by independent particles, moved to HSE06's gap, without excitons, local fields, phonons or spin–orbit coupling", "program": "dft", "known_error": "In our tests on three crystals of molecules or rare-gas atoms the refractive index was 6 to 9% too high, partly because their relaxed cells are denser than the measured ones."}, "notes": ["The onsets rest on HSE06's gap, which is too narrow in such crystals, and leave out excitons, which lower a real edge and so take back much of that error, or reverse it. In our two tests, that gap lay 0.3 and 0.4 eV above the measured edge of absorption.", "Coordinates of k are in the reciprocal axes of the conventional cell."], "caution": "Some of these results are doubtful; see the notes after them.", "structure": {"cell": {"a": 7.082, "b": 9.096, "c": 11.712, "alpha": 75.49, "beta": 85.13, "gamma": 78.92}, "sites": [["Co", "2i", 0.1921, 0.4521, 0.2559], ["B", "2i", 0.0044, 0.1851, 0.8411], ["B", "2i", 0.0165, 0.6514, 0.2825], ["B", "2i", 0.0229, 0.6277, 0.1349], ["B", "2i", 0.1333, 0.8106, 0.28], ["B", "2i", 0.1558, 0.7731, 0.0418], ["B", "2i", 0.2186, 0.8814, 0.1336], ["B", "2i", 0.2518, 0.6198, 0.3382], ["B", "2i", 0.3803, 0.765, 0.2407], ["B", "2i", 0.3998, 0.7397, 0.0913], ["C", "2i", 0.0087, 0.6854, 0.7046], ["C", "2i", 0.0794, 0.316, 0.4], ["C", "2i", 0.1358, 0.256, 0.2182], ["C", "2i", 0.279, 0.2483, 0.3912], ["C", "2i", 0.3138, 0.2091, 0.2781], ["C", "2i", 0.3558, 0.8868, 0.6767], ["C", "2i", 0.3891, 0.844, 0.5668], ["C", "2i", 0.4325, 0.2229, 0.4677], ["C", "2i", 0.4992, 0.8597, 0.7546], ["P", "2i", 0.2885, 0.553, 0.068], ["P", "2i", 0.4677, 0.5464, 0.2287], ["H", "2i", 0.0084, 0.3585, 0.4736], ["H", "2i", 0.0818, 0.8946, 0.3448], ["H", "2i", 0.1024, 0.4113, 0.9064], ["H", "2i", 0.1225, 0.3675, 0.654], ["H", "2i", 0.1144, 0.2464, 0.1303], ["H", "2i", 0.1275, 0.827, 0.9399], ["H", "2i", 0.1542, 0.1, 0.8619], ["H", "2i", 0.1576, 0.6402, 0.7249], ["H", "2i", 0.2319, 1.0126, 0.0927], ["H", "2i", 0.213, 0.9434, 0.6987], ["H", "2i", 0.2912, 0.5746, 0.4398], ["H", "2i", 0.2704, 0.8673, 0.5083], ["H", "2i", 0.407, 0.2533, 0.552], ["H", "2i", 0.4726, 0.8935, 0.8377], ["H", "2i", 0.4655, 0.2322, 0.9726], ["H", "2i", 0.5063, 0.8128, 0.2726]], "relaxed_in": "r²SCAN+rVV10", "starting_structure": "a measured one from the Crystallography Open Database"}, "values": {"refractive_index_at_long_wavelengths": 2.02, "electronic_permittivity": 4.07, "refractive_index_at_589_nm": 2.1, "refractive_index_at_589_nm_by_polarisation": {"at 20° from c": 2.01, "at 17° from a": 2.03, "at 33° from b": 2.25}, "birefringence_at_long_wavelengths": 0.166, "birefringence_at_589_nm": 0.238, "abbe_number": 14, "onset_of_direct_absorption_at_1_per_μm_eV": 3.24, "onset_above_band_gap_eV": 0.39, "onset_of_direct_absorption_at_10_per_μm_eV": 3.48, "direct_absorption_at_589_nm_per_μm": 0, "efficiency_of_an_ideal_solar_cell_0.5_μm_thick_by_direct_absorption_percent": 3.8}, "ground_state": {"method": "r²SCAN+rVV10", "program": "dft", "energy_above_hull_meV_per_atom": 188, "magnetic_order": "none"}, "notes_on_the_results": {"notes": ["Every transition is moved up by 0.95 eV, which makes the least direct gap 2.89 eV, as in HSE06. The band gap in HSE06 is 2.85 eV, and without phonons nothing is absorbed between the two.", "The transition across r²SCAN+rVV10's least direct gap, at a point near k = (0.5, 0.08, −0.24), is weak: its Kane energy 2|p|²/m is 0.02 eV, as a mean over polarisations. The first transition at that point whose mean Kane energy is 1 eV or more lies 2.62 eV higher.", "Direct absorption that is under 1 per μm, but can still matter in a thick piece, begins at the least direct gap of 2.89 eV.", "Some polarisation reaches 1 per μm at 2.90 eV, and at 3.65 eV all of them do, a spread of 0.75 eV. The first polarisation lies at 30° from c and the last at 27° from c, 55° apart. In between, the strongest absorption falls back to 0.76 per μm, at 3.14 eV.", "Up to 10 eV, the mean ε₂, smoothed by 0.1 eV, has 6 peaks, of which the lowest in energy and the most prominent are 2.2 at 3.6 eV, 2.1 at 4.2 eV, 2.0 at 4.7 eV and 4.3 at 6.4 eV.", "Sunlight (AM1.5G) offers 2.7 mA/cm² above the band gap of 2.85 eV, of which a film 500 nm thick on a mirror, with no reflection at its front, absorbs 1.6. With only the radiative loss of a perfect absorber with that gap, a film's efficiency would be 3.8%.", "If this gap lies between the filled and the empty d levels of Co, HSE06 may overstate it, since in pyrite it sets such levels over 1 eV farther apart than GW does (Zhang and Jiang, 2021, Front. Chem. 9, 747972). The onsets would then be too high, and the index too low.", "The remaining notes are on the crystal's structure and ground state.", "In our tests on crystals of molecules, so narrow a gap in r²SCAN+rVV10 was typically 40 to 50% narrower than HSE06's."]}, "run_times": {"this_property": ["HSE06 single point with band energies (74 atoms, 12 k-points, bands at 7 k-points): 58 s on 32 vCPUs (Intel Xeon).", "r²SCAN+rVV10 single point with independent-particle optics (74 atoms, 24 k-points, 292 bands, k·p interpolation between the k-points): 46 s on 16 vCPUs (AMD EPYC).", "r²SCAN+rVV10 single point with independent-particle optics (74 atoms, 24 k-points, 1 k-point for the optics, 105 empty bands): 32 s on 16 vCPUs (AMD EPYC).", "Together these used 52 vCPU-minutes."]}}